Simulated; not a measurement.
{"title": "Ti dissolved in IrO₂", "series": ["Guests in IrO₂, between the sites", "Guests in IrO₂, on the Ir site", "Ti in conducting borides, oxides and phosphides, between the sites", "Ti in conducting borides, oxides and phosphides, on a metal's site"], "method": "Plane-wave PAW DFT in our DFT code, in a neutral periodic cell of the ideal crystal, of fixed size, at 0 K, with no zero-point energy or spin–orbit coupling. The learned potential PET-MAD-S 1.6 proposed starting structures, and gives none of the values. r²SCAN relaxed them with quicker settings: a 2×2×2 k-mesh, a smearing of 0.2 eV, coarser grids, larger cores for a host's late metals, and plane waves that fade out around 390 eV. r²SCAN's energies are single points at those structures, on a 5×5×5 mesh (interpolated from a coarser one) with that cutoff at 570 eV and a search for lower electronic and magnetic states, and are extrapolated from a smearing of 0.1 eV to none. PBEsol, RPBE and optB86b-vdW gave single points on the coarse mesh, with spin only where r²SCAN has moments and with those structures stretched to each one's own lattice, and take r²SCAN's correction for the mesh.", "definitions": "A solution energy is that of putting one guest atom in the crystal, and is positive where that costs energy. The guest comes from hexagonal close-packed Ti. A removed host atom goes to a reservoir at either of two limits. Each is where the host meets that pure element (face-centred cubic Ir; O₂ gas) or, if that comes first, where the other element's vacancies cost nothing. Each method has its own limits, which are named as in r²SCAN. These are outer bounds, which ignore antisites, the host's other compounds and any that the guest would form. A relaxation volume is by how much the defect would swell the crystal at a fixed shape (which the bulk modulus also assumes), from the cell's pressure. The strain energy is roughly what that swelling would take off the solution energy, and hasn't been taken off. A route's highest saddle includes the making of any vacancy, and so is its activation energy in equilibrium, along its easiest direction. Routes and sites that aren't listed aren't compared, and may be lower.", "known_errors": "These solution energies haven't been checked against measurements. Interstitials' barriers in compounds haven't been checked against measurements. In compounds, activation energies were on average 51% off the measured ones, and 9 of 10 were too high. That misses our mark for the values. In tests, a final mesh 1.6 times as dense moved 9 solution energies by 0.03 eV on average (0.9% of their size, and 0.06 eV at most). Cells of twice the size moved 15 solution energies by 0.05 eV on average (1.4% of their size, and 0.19 eV at most). VASP in our DFT code's place moved 9 solution energies by 0.01 eV on average (0.3% of their size, and 0.03 eV at most).", "doubts": ["Some of these results are doubtful; see the notes after them."], "host": {"name": "IrO₂", "structure": "rutile", "space_group": "P4_2/mnm (136)", "r²SCAN lattice constants, Å": [4.488, 4.488, 3.161], "r²SCAN bulk modulus, GPa": 305, "supercell": "144 sites, at least 12.69 Å from their images", "formation energy, eV per atom": {"r²SCAN": -0.95, "PBEsol": -0.88, "RPBE": -0.61, "optB86b-vdW": -0.95}, "r²SCAN mean Bader charges, e": {"Ir": 1.86, "O": -0.93}, "r²SCAN chemical potentials, in eV from the pure elements'": {"Ir-rich": {"Ir": 0.0, "O": -1.43}, "O-rich": {"Ir": -2.86, "O": 0.0}}}, "sites": {"on the Ir site": {"solution energy, eV": {"against pure Ir": {"r²SCAN": -6.68, "PBEsol": -6.31, "RPBE": -6.35, "optB86b-vdW": -6.44}, "Ir-rich": {"r²SCAN": -6.68, "PBEsol": -6.31, "RPBE": -6.35, "optB86b-vdW": -6.44}, "O-rich": {"r²SCAN": -9.54, "PBEsol": -8.96, "RPBE": -8.18, "optB86b-vdW": -9.28}}, "agreement": "r²SCAN, PBEsol, RPBE and optB86b-vdW put its value against pure Ir from -6.68 to -6.31 eV, a spread of 6% of r²SCAN's value.", "in r²SCAN": {"guest's nearest atoms' distances, Å": {"O": [1.96, 1.96, 1.96, 1.96, 1.96, 1.96]}, "guest's Bader charge, e": 2.34, "guest's Bader volume, Å³": 7.0, "guest's moment, μB": 0.0, "relaxation volume, Å³": -0.6, "those distances in the perfect crystal, Å": {"O": [1.96, 1.96, 1.99, 1.99, 1.99, 1.99]}, "guest's distance from the site, Å": 0.0, "largest move of a host atom, Å": 0.05, "strain energy of the fixed cell, eV": 0.0, "atoms around the guest (x y z from it, Å)": "O 1.39 1.39 0.00; O -1.39 -1.39 0.00; O -0.87 0.87 -1.53; O 0.87 -0.87 -1.53; O -0.87 0.87 1.54; O 0.87 -0.87 1.54; Ir 0.00 0.00 -3.13; Ir 0.00 0.00 3.13; O -3.12 1.40 0.00; O -1.40 3.12 0.00; O 3.12 -1.40 0.00; O 1.40 -3.12 0.00"}}, "added, as an interstitial": {"solution energy, eV": {"r²SCAN": -2.17, "PBEsol": -1.51, "RPBE": -1.5, "optB86b-vdW": -1.72}, "agreement": "r²SCAN, PBEsol, RPBE and optB86b-vdW put it from -2.17 to -1.50 eV, a spread of 31% of r²SCAN's value.", "in r²SCAN": {"form": "The guest lies off the sites, 1.66 Å from the nearest.", "guest's nearest atoms' distances, Å": {"O": [1.94, 1.94, 1.98, 1.98, 2.41, 2.41], "Ir": [2.45, 2.45]}, "guest's Bader charge, e": 1.95, "guest's Bader volume, Å³": 7.2, "guest's moment, μB": 0.0, "relaxation volume, Å³": 12.2, "atoms around the guest (x y z from it, Å)": "O 1.08 1.57 -0.36; O -1.08 -1.57 -0.36; O 1.32 -0.76 1.26; O -1.32 0.76 1.26; O 1.31 -0.78 -1.87; O -1.31 0.78 -1.87; Ir 2.42 0.01 -0.34; Ir -2.42 -0.01 -0.34; Ir 0.04 2.30 1.26; Ir -0.04 -2.30 1.26; Ir 0.02 2.30 -1.94; Ir -0.02 -2.30 -1.94; O 0.84 -3.12 -0.34; O -0.84 3.12 -0.34; O 0.90 1.42 2.85; O -0.90 -1.42 2.85", "strain energy of the fixed cell, eV": 0.09}}}, "compared": {"Ir-rich": {"lowest of these sites": {"r²SCAN": "Ir site", "PBEsol": "Ir site", "RPBE": "Ir site", "optB86b-vdW": "Ir site"}, "each route's highest saddle over the guest on its lowest site, eV": {"as an interstitial": {"r²SCAN": 4.59, "PBEsol": 4.91, "RPBE": 4.89, "optB86b-vdW": 4.82}, "by Ir vacancies": {"r²SCAN": 8.61, "PBEsol": 7.57, "RPBE": 6.24, "optB86b-vdW": 7.53}}, "lowest of these routes": {"r²SCAN": "as an interstitial", "PBEsol": "as an interstitial", "RPBE": "as an interstitial", "optB86b-vdW": "as an interstitial"}}, "O-rich": {"lowest of these sites": {"r²SCAN": "Ir site", "PBEsol": "Ir site", "RPBE": "Ir site", "optB86b-vdW": "Ir site"}, "each route's highest saddle over the guest on its lowest site, or in a pair with a vacancy where that lies lower, eV": {"as an interstitial": {"r²SCAN": 7.45, "PBEsol": 7.56, "RPBE": 6.71, "optB86b-vdW": 7.69}, "by Ir vacancies": {"r²SCAN": 5.75, "PBEsol": 4.92, "RPBE": 4.42, "optB86b-vdW": 4.72}}, "such a pair's depth under the lowest site, with its vacancy paid for and with no clusters, eV": {"on Ir sites": {"r²SCAN": -0.75, "PBEsol": -0.04, "RPBE": -0.07, "optB86b-vdW": 0.03}}, "lowest of these routes": {"r²SCAN": "by Ir vacancies", "PBEsol": "by Ir vacancies", "RPBE": "by Ir vacancies", "optB86b-vdW": "by Ir vacancies"}}}, "notes_on_the_results": {"doubts": ["The route as an interstitial has doubts, which its own record lists.", "The route by Ir vacancies has doubts, which its own record lists."]}, "run_times": ["r²SCAN relaxation of the perfect supercell, in our DFT code (144 atoms): 59 s on 16 vCPUs (AMD EPYC).", "r²SCAN single points at the full cutoff, on the fine mesh with a search for lower electronic states, and on the coarse mesh, in our DFT code, 5 runs (144 to 145 atoms): 539 to 1,713 s each on 32 vCPUs (AMD EPYC, AMD EPYC 9755).", "single points in PBEsol, RPBE, optB86b-vdW, in our DFT code, 3 runs (144 to 145 atoms): 159 to 3,665 s each on 8 vCPUs (AMD EPYC, Intel Xeon).", "relaxations of a reference crystal or molecule in each functional, in our DFT code, 8 runs (1 to 6 atoms): 8 to 46 s each on 8 vCPUs (AMD EPYC).", "a search for single sites' forms with the learned potential PET-MAD-S 1.6, which only proposes structures (144 atoms): 170 s on 4 vCPUs (AMD EPYC).", "r²SCAN relaxations of one site, in our DFT code (144 atoms): 304 s on 8 vCPUs (Intel Xeon).", "a search for forms and paths with the learned potential PET-MAD-S 1.6, which only proposes structures (145 atoms): 6,422 s on 8 vCPUs (AMD EPYC).", "a stretch of the search for the lowest path, which is many r²SCAN relaxations and elastic bands, in our DFT code (145 atoms): 1,889 s on 16 vCPUs (AMD EPYC).", "single points in HSE06, in our DFT code (145 atoms): 79 s on one H100."]}